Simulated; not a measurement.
{"formula": "K(NH3)2NH2", "space_group": "C222_1", "property": "surface energy and band edges", "of": {"face": "(1 0 0)", "termination": "2 H, with 2 H at 0.33 Å, N at 0.65 Å, 2 H at 1.17 Å, 2 N at 1.26 Å, 2 H at 1.41 Å and 2 K at 2.80 Å beneath it as cut"}, "method": {"name": "r²SCAN+rVV10 on a slab, with HSE06 for the band edges that are marked so", "program": "dft", "known_error": "In our tests on ten faces, ionisation energies were on average 0.4 eV off in HSE06 and 0.8 in r²SCAN, and up to 1.1 and 1.7 too low (MgO), and seven faces' affinities 0.3 and 0.4 eV off on average, and up to 0.9 and 1.2; the surface energy is untested."}, "notes": ["The band edges are the crystal's own, and leave out the face's states in the gap.", "Layers, chains or molecules can stay where the learned potential left them, with forces under the limit, so the outer atoms' moves are unsure.", "The cut isn't flat, but goes round some atoms.", "The slab is bare and stoichiometric. A learned potential (PET-OMat) chose its cut and starting positions, from which r²SCAN+rVV10 relaxed it, with its middle held. A reconstruction may have been missed.", "The remaining notes are on the crystal's structure and ground state.", "The gap in r²SCAN+rVV10 is typically 20 to 30% too narrow, by our tests."], "caution": "Some of these results are doubtful; see the notes after them.", "values": {"surface_energy_J_per_m2": 0.24, "ionisation_energy_eV": 4.49, "electron_affinity_eV": 1.49, "ionisation_energy_hse06_eV": 5.09, "electron_affinity_hse06_eV": 1.08, "gap_at_face_eV": 2.54, "filled_surface_states_above_valence_top_eV": 0.46, "tensile_surface_stress_averaged_over_directions_N_per_m": 0.3, "outer_atoms_move_out_from_slab_middle_A": {"H": -0.06}}, "structure": {"cell": {"a": 6.699, "b": 9.759, "c": 6.514}, "sites": [["K", "4b", 0, 0.0619, 0.25], ["N", "4a", 0.6783, 0, 0], ["N", "8c", 0.2307, 0.1799, 0.912], ["H", "8c", 0.0818, 0.4968, 0.8783], ["H", "8c", 0.1314, 0.3426, 0.4695], ["H", "8c", 0.2072, 0.2829, 0.9378], ["H", "8c", 0.2438, 0.1649, 0.7574]], "relaxed_in": "r²SCAN+rVV10", "starting_structure": "a calculated one from the Materials Project", "slab": {"atoms": 144, "thickness_A": 20.1, "surface_cell": {"a": 6.51, "b": 9.76, "gamma": 90.0}}}, "ground_state": {"method": "r²SCAN+rVV10", "program": "dft", "energy_above_hull_meV_per_atom": 0, "magnetic_order": "none"}, "notes_on_the_results": {"notes": ["Relaxing moves H atoms by up to 1.1 Å, so the values are of a face that has rearranged, and may no longer end as it was cut.", "The cut breaks only long contacts and hydrogen bonds, 6.3 K–N (3.27 Å) and 6.3 H···N (2.17 Å) per nm², for the two new faces together.", "Another cut of this face gives 0.29 J/m²."]}, "run_times": {"this_property": ["The learned potential PET-OMat, first guess at the structure, which DFT may not use (24 atoms): 16 s on 4 vCPUs (Intel Xeon).", "The learned potential PET-OMat, screening and relaxations of candidate slabs, 4 runs: from 4.2 min (at most 128 atoms, 1 face) to 11 min (at most 128 atoms, 12 faces) on 16 vCPUs (AMD EPYC), summing to 27 min.", "r²SCAN+rVV10 relaxation in a fixed cell, 8 runs (cell with vacuum): from 14 s (72 atoms, 9 k-points, 6 steps) to 83 s (96 atoms, 6 k-points, 12 steps) on 16 vCPUs, summing to 5.2 min.", "r²SCAN+rVV10 single point, 12 runs (cell with vacuum): from 8 s (48 atoms, 6 k-points) to 50 s (144 atoms, 12 k-points) on 16 vCPUs, summing to 3.7 min.", "r²SCAN+rVV10 single point, 3 runs (24 atoms): from 17 s (80 k-points) to 19 s (96 k-points) on 4 vCPUs (Intel Xeon), summing to 55 s.", "r²SCAN+rVV10 single point with band energies, 4 runs (cell with vacuum): from 46 s (120 atoms, 12 k-points, bands at 16 k-points) to 64 s (144 atoms, 12 k-points, bands at 14 k-points) on 16 vCPUs (Intel Xeon), summing to 3.7 min.", "r²SCAN+rVV10 single point with band energies, 2 runs (24 atoms, bands at 1 k-point): 13 s (36 k-points) and 13 s (48 k-points) on 4 vCPUs (Intel Xeon).", "HSE06 single point with band energies (24 atoms, 36 k-points, bands at 1 k-point): 18 s on 16 vCPUs (Intel Xeon).", "HSE06 single point, 4 runs (cell with vacuum): from 17 s (48 atoms, 6 k-points) to 94 s (96 atoms, 4 k-points) on 16 vCPUs, summing to 3.3 min.", "Together these used 12 vCPU-hours.", "These runs were for 4 cuts of its faces together."]}}